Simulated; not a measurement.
{"series": "A molecule breaks one of a surface atom's bonds (the etchant: HF; the proton's relay: H₂O; the surface: α-cristobalite SiO₂(101) with 4.9 single silanols per nm²; the site: 1; the atom's end groups at first: F; the kind of bond: one to the solid; the earlier steps' gas: HF)", "what_changes": "the number of earlier steps on that atom", "about": "These values are gathered from the members' own records, and the series may have further members that aren't given here. A pair of members is compared in the methods that have both. The methods disagree on it if two put it in opposite orders, each by more than any stated margin, and it's otherwise too close to tell if one is within that margin. Signs are counted likewise. A percentage is null where the mean size is within the margin. Agreement between methods doesn't show that they're right.", "quantities": [{"quantity": "the barrier from the lowest earlier minimum on the surface to the saddle, in eV", "methods_and_checks": ["Plane-wave PAW DFT on slabs in the DFT code, with no zero-point terms. A learned potential proposed the structures, r²SCAN+rVV10 converged them, and any other method is a single point on those. Where 17 saddles from the same search were set against experiments, mostly for small molecules on silicon and metals, r²SCAN+rVV10's energy from the gas was off by 0.38 eV on average (70% of their mean size), and too low in 16. Against seven measured activation energies of eliminations from silanes, halodisilanes and germanes in the gas, r²SCAN+rVV10 with zero-point terms was off by 0.18 eV on average (8%), and missed our mark on the changes between like reactions (0.28 eV off, or about 100% of their mean size). On those molecules ωB97M-V (7%) and CCSD(T) (5%) met our marks. The highest step of one atom's removal didn't predict the measured activation energies of eight whole etches of Si and SiO₂, and missed our mark. Three of those, all by halogens or their atoms, had a stage for which no path to a stable product was found, and the other five were off by 0.8 eV on average (about 80%). RPBE has no dispersion term, so can put a state that dispersion binds, as it does a large adsorbed molecule, far too high. The methods' agreement is therefore also counted without it. A value “on a cluster” is a hybrid's on the slab, corrected to the named method on a cluster that is cut from it, and so isn't independent of that hybrid's."], "members": [{"member": "0, (*O)₃SiF, bond to *O (a back bond)", "note": "Its own record lists a doubt.", "r²SCAN+rVV10": 1.26, "CCSD(T) on a cluster": 1.48, "HSE06-D3(BJ)": 1.47, "rev-vdW-DF2": 1.36, "RPBE": 1.84, "ωB97M-V": 1.37}, {"member": "1, (*O)₂SiF₂, bond to *O (a back bond)", "note": "Its own record lists a doubt. Its saddle is very loose, or another motion's.", "r²SCAN+rVV10": 0.79, "CCSD(T) on a cluster": 0.96, "HSE06-D3(BJ)": 0.92, "rev-vdW-DF2": 0.9, "RPBE": 1.27, "ωB97M-V": 0.81}, {"member": "2, (*O)SiF₃, bond to *O (a back bond)", "r²SCAN+rVV10": 0.86, "CCSD(T) on a cluster": 0.98, "HSE06-D3(BJ)": 1.09, "rev-vdW-DF2": 0.98, "RPBE": 1.42, "ωB97M-V": 0.88}], "agreement": {"margin": 0.03, "all methods but CCSD(T) on a cluster and RPBE": {"on_each_member's_sign": {"agree": 3, "disagree": 0}, "on_each_pair's_order": {"agree": 3, "disagree": 0}}, "all methods": {"on_each_member's_sign": {"agree": 3, "disagree": 0}, "on_each_pair's_order": {"agree": 2, "disagree": 0, "too_close_to_tell": 1}}, "HSE06-D3(BJ) against r²SCAN+rVV10": {"on_each_member's_sign": {"agree": 3, "disagree": 0}, "on_each_pair's_order": {"agree": 3, "disagree": 0}, "mean_difference": 0.19, "mean_absolute_difference_as_percent_of_the_mean_size": 19.6, "mean_absolute_difference_in_changes_between_members_as_percent_of_their_mean_size": 21.3}, "rev-vdW-DF2 against r²SCAN+rVV10": {"on_each_member's_sign": {"agree": 3, "disagree": 0}, "on_each_pair's_order": {"agree": 3, "disagree": 0}, "mean_difference": 0.11, "mean_absolute_difference_as_percent_of_the_mean_size": 11.3, "mean_absolute_difference_in_changes_between_members_as_percent_of_their_mean_size": 4.3}, "ωB97M-V against r²SCAN+rVV10": {"on_each_member's_sign": {"agree": 3, "disagree": 0}, "on_each_pair's_order": {"agree": 3, "disagree": 0}, "mean_difference": 0.05, "mean_absolute_difference_as_percent_of_the_mean_size": 5.2, "mean_absolute_difference_in_changes_between_members_as_percent_of_their_mean_size": 19.1}, "CCSD(T) on a cluster against r²SCAN+rVV10": {"on_each_member's_sign": {"agree": 3, "disagree": 0}, "on_each_pair's_order": {"agree": 2, "disagree": 0, "too_close_to_tell": 1}, "mean_difference": 0.17, "mean_absolute_difference_as_percent_of_the_mean_size": 17.5, "mean_absolute_difference_in_changes_between_members_as_percent_of_their_mean_size": 21.3}, "RPBE against r²SCAN+rVV10": {"on_each_member's_sign": {"agree": 3, "disagree": 0}, "on_each_pair's_order": {"agree": 3, "disagree": 0}, "mean_difference": 0.54, "mean_absolute_difference_as_percent_of_the_mean_size": 55.7, "mean_absolute_difference_in_changes_between_members_as_percent_of_their_mean_size": 21.3}}}, {"quantity": "the largest rise on the whole way from the reactants to the products, any desorption included, in eV", "methods_and_checks": ["Plane-wave PAW DFT on slabs in the DFT code, with no zero-point terms. A learned potential proposed the structures, r²SCAN+rVV10 converged them, and any other method is a single point on those. Where 17 saddles from the same search were set against experiments, mostly for small molecules on silicon and metals, r²SCAN+rVV10's energy from the gas was off by 0.38 eV on average (70% of their mean size), and too low in 16. Against seven measured activation energies of eliminations from silanes, halodisilanes and germanes in the gas, r²SCAN+rVV10 with zero-point terms was off by 0.18 eV on average (8%), and missed our mark on the changes between like reactions (0.28 eV off, or about 100% of their mean size). On those molecules ωB97M-V (7%) and CCSD(T) (5%) met our marks. The highest step of one atom's removal didn't predict the measured activation energies of eight whole etches of Si and SiO₂, and missed our mark. Three of those, all by halogens or their atoms, had a stage for which no path to a stable product was found, and the other five were off by 0.8 eV on average (about 80%). RPBE has no dispersion term, so can put a state that dispersion binds, as it does a large adsorbed molecule, far too high. The methods' agreement is therefore also counted without it. A value “on a cluster” is a hybrid's on the slab, corrected to the named method on a cluster that is cut from it, and so isn't independent of that hybrid's."], "members": [{"member": "0, (*O)₃SiF, bond to *O (a back bond)", "note": "Its own record lists a doubt. It includes the relay's own desorption. In r²SCAN+rVV10 its surface after the step lies 0.55 eV above the lowest product found, so a better way to the gas may need up to that much less.", "r²SCAN+rVV10": 1.41, "CCSD(T) on a cluster": 1.48, "HSE06-D3(BJ)": 1.48, "rev-vdW-DF2": 1.46, "RPBE": 1.84, "ωB97M-V": 1.37}, {"member": "1, (*O)₂SiF₂, bond to *O (a back bond)", "note": "Its own record lists a doubt. It includes the relay's own desorption.", "r²SCAN+rVV10": 0.9, "CCSD(T) on a cluster": 0.96, "HSE06-D3(BJ)": 0.96, "rev-vdW-DF2": 0.93, "RPBE": 1.27, "ωB97M-V": 0.81}, {"member": "2, (*O)SiF₃, bond to *O (a back bond)", "note": "It includes the relay's own desorption.", "r²SCAN+rVV10": 1.28, "CCSD(T) on a cluster": 1.07, "HSE06-D3(BJ)": 1.26, "rev-vdW-DF2": 1.15, "RPBE": 1.42, "ωB97M-V": 1.12}], "agreement": {"margin": 0.03, "all methods but CCSD(T) on a cluster and RPBE": {"on_each_member's_sign": {"agree": 3, "disagree": 0}, "on_each_pair's_order": {"agree": 3, "disagree": 0}}, "all methods": {"on_each_member's_sign": {"agree": 3, "disagree": 0}, "on_each_pair's_order": {"agree": 3, "disagree": 0}}, "HSE06-D3(BJ) against r²SCAN+rVV10": {"on_each_member's_sign": {"agree": 3, "disagree": 0}, "on_each_pair's_order": {"agree": 3, "disagree": 0}, "mean_difference": 0.0367, "mean_absolute_difference_as_percent_of_the_mean_size": 4.2, "mean_absolute_difference_in_changes_between_members_as_percent_of_their_mean_size": 17.6}, "rev-vdW-DF2 against r²SCAN+rVV10": {"on_each_member's_sign": {"agree": 3, "disagree": 0}, "on_each_pair's_order": {"agree": 3, "disagree": 0}, "mean_difference": -0.0167, "mean_absolute_difference_as_percent_of_the_mean_size": 5.8, "mean_absolute_difference_in_changes_between_members_as_percent_of_their_mean_size": 35.3}, "ωB97M-V against r²SCAN+rVV10": {"on_each_member's_sign": {"agree": 3, "disagree": 0}, "on_each_pair's_order": {"agree": 3, "disagree": 0}, "mean_difference": -0.0967, "mean_absolute_difference_as_percent_of_the_mean_size": 8.1, "mean_absolute_difference_in_changes_between_members_as_percent_of_their_mean_size": 23.5}, "CCSD(T) on a cluster against r²SCAN+rVV10": {"on_each_member's_sign": {"agree": 3, "disagree": 0}, "on_each_pair's_order": {"agree": 3, "disagree": 0}, "mean_difference": -0.0267, "mean_absolute_difference_as_percent_of_the_mean_size": 9.5, "mean_absolute_difference_in_changes_between_members_as_percent_of_their_mean_size": 54.9}, "RPBE against r²SCAN+rVV10": {"on_each_member's_sign": {"agree": 3, "disagree": 0}, "on_each_pair's_order": {"agree": 3, "disagree": 0}, "mean_difference": 0.313, "mean_absolute_difference_as_percent_of_the_mean_size": 26.2, "mean_absolute_difference_in_changes_between_members_as_percent_of_their_mean_size": 56.9}}}, {"quantity": "the saddle's energy from the gas, in eV", "methods_and_checks": ["Plane-wave PAW DFT on slabs in the DFT code, with no zero-point terms. A learned potential proposed the structures, r²SCAN+rVV10 converged them, and any other method is a single point on those. Where 17 saddles from the same search were set against experiments, mostly for small molecules on silicon and metals, r²SCAN+rVV10's energy from the gas was off by 0.38 eV on average (70% of their mean size), and too low in 16. Against seven measured activation energies of eliminations from silanes, halodisilanes and germanes in the gas, r²SCAN+rVV10 with zero-point terms was off by 0.18 eV on average (8%), and missed our mark on the changes between like reactions (0.28 eV off, or about 100% of their mean size). On those molecules ωB97M-V (7%) and CCSD(T) (5%) met our marks. The highest step of one atom's removal didn't predict the measured activation energies of eight whole etches of Si and SiO₂, and missed our mark. Three of those, all by halogens or their atoms, had a stage for which no path to a stable product was found, and the other five were off by 0.8 eV on average (about 80%). RPBE has no dispersion term, so can put a state that dispersion binds, as it does a large adsorbed molecule, far too high. The methods' agreement is therefore also counted without it. A value “on a cluster” is a hybrid's on the slab, corrected to the named method on a cluster that is cut from it, and so isn't independent of that hybrid's."], "members": [{"member": "0, (*O)₃SiF, bond to *O (a back bond)", "note": "Its own record lists a doubt.", "r²SCAN+rVV10": -0.07, "CCSD(T) on a cluster": 0.32, "HSE06-D3(BJ)": 0.21, "rev-vdW-DF2": 0.11, "RPBE": 1.08, "ωB97M-V": 0.18}, {"member": "1, (*O)₂SiF₂, bond to *O (a back bond)", "note": "Its own record lists a doubt. Its saddle is very loose, or another motion's.", "r²SCAN+rVV10": -0.53, "CCSD(T) on a cluster": -0.13, "HSE06-D3(BJ)": -0.31, "rev-vdW-DF2": -0.33, "RPBE": 0.57, "ωB97M-V": -0.33}, {"member": "2, (*O)SiF₃, bond to *O (a back bond)", "r²SCAN+rVV10": -0.53, "CCSD(T) on a cluster": -0.15, "HSE06-D3(BJ)": -0.2, "rev-vdW-DF2": -0.31, "RPBE": 0.7, "ωB97M-V": -0.3}], "agreement": {"margin": 0.03, "all methods but CCSD(T) on a cluster and RPBE": {"on_each_member's_sign": {"agree": 2, "disagree": 1}, "on_each_pair's_order": {"agree": 2, "disagree": 0, "too_close_to_tell": 1}}, "all methods": {"on_each_member's_sign": {"agree": 0, "disagree": 3}, "on_each_pair's_order": {"agree": 2, "disagree": 0, "too_close_to_tell": 1}}, "HSE06-D3(BJ) against r²SCAN+rVV10": {"on_each_member's_sign": {"agree": 2, "disagree": 1}, "on_each_pair's_order": {"agree": 2, "disagree": 0, "too_close_to_tell": 1}, "mean_difference": 0.277, "mean_absolute_difference_as_percent_of_the_mean_size": 73.5, "mean_absolute_difference_in_changes_between_members_as_percent_of_their_mean_size": 23.9}, "rev-vdW-DF2 against r²SCAN+rVV10": {"on_each_member's_sign": {"agree": 2, "disagree": 1}, "on_each_pair's_order": {"agree": 2, "disagree": 0, "too_close_to_tell": 1}, "mean_difference": 0.2, "mean_absolute_difference_as_percent_of_the_mean_size": 53.1, "mean_absolute_difference_in_changes_between_members_as_percent_of_their_mean_size": 8.7}, "ωB97M-V against r²SCAN+rVV10": {"on_each_member's_sign": {"agree": 2, "disagree": 1}, "on_each_pair's_order": {"agree": 2, "disagree": 0, "too_close_to_tell": 1}, "mean_difference": 0.227, "mean_absolute_difference_as_percent_of_the_mean_size": 60.2, "mean_absolute_difference_in_changes_between_members_as_percent_of_their_mean_size": 10.9}, "CCSD(T) on a cluster against r²SCAN+rVV10": {"on_each_member's_sign": {"agree": 2, "disagree": 1}, "on_each_pair's_order": {"agree": 2, "disagree": 0, "too_close_to_tell": 1}, "mean_difference": 0.39, "mean_absolute_difference_as_percent_of_the_mean_size": 103.5, "mean_absolute_difference_in_changes_between_members_as_percent_of_their_mean_size": 4.3}, "RPBE against r²SCAN+rVV10": {"on_each_member's_sign": {"agree": 0, "disagree": 3}, "on_each_pair's_order": {"agree": 2, "disagree": 0, "too_close_to_tell": 1}, "mean_difference": 1.16, "mean_absolute_difference_as_percent_of_the_mean_size": 308.0, "mean_absolute_difference_in_changes_between_members_as_percent_of_their_mean_size": 28.3}}}, {"quantity": "the adsorption energy, in eV", "methods_and_checks": ["Plane-wave PAW DFT on slabs in the DFT code, with no zero-point terms. A learned potential proposed the structures, r²SCAN+rVV10 converged them, and any other method is a single point on those. Where 17 saddles from the same search were set against experiments, mostly for small molecules on silicon and metals, r²SCAN+rVV10's energy from the gas was off by 0.38 eV on average (70% of their mean size), and too low in 16. Against seven measured activation energies of eliminations from silanes, halodisilanes and germanes in the gas, r²SCAN+rVV10 with zero-point terms was off by 0.18 eV on average (8%), and missed our mark on the changes between like reactions (0.28 eV off, or about 100% of their mean size). On those molecules ωB97M-V (7%) and CCSD(T) (5%) met our marks. The highest step of one atom's removal didn't predict the measured activation energies of eight whole etches of Si and SiO₂, and missed our mark. Three of those, all by halogens or their atoms, had a stage for which no path to a stable product was found, and the other five were off by 0.8 eV on average (about 80%). RPBE has no dispersion term, so can put a state that dispersion binds, as it does a large adsorbed molecule, far too high. The methods' agreement is therefore also counted without it. A value “on a cluster” is a hybrid's on the slab, corrected to the named method on a cluster that is cut from it, and so isn't independent of that hybrid's."], "members": [{"member": "0, (*O)₃SiF, bond to *O (a back bond)", "note": "Its own record lists a doubt.", "r²SCAN+rVV10": -1.33, "CCSD(T) on a cluster": -1.15, "HSE06-D3(BJ)": -1.26, "rev-vdW-DF2": -1.25, "RPBE": -0.76, "ωB97M-V": -1.19}, {"member": "1, (*O)₂SiF₂, bond to *O (a back bond)", "note": "Its own record lists a doubt.", "r²SCAN+rVV10": -1.32, "CCSD(T) on a cluster": -1.09, "HSE06-D3(BJ)": -1.23, "rev-vdW-DF2": -1.24, "RPBE": -0.7, "ωB97M-V": -1.14}, {"member": "2, (*O)SiF₃, bond to *O (a back bond)", "r²SCAN+rVV10": -1.37, "CCSD(T) on a cluster": -1.13, "HSE06-D3(BJ)": -1.28, "rev-vdW-DF2": -1.29, "RPBE": -0.72, "ωB97M-V": -1.17}], "agreement": {"margin": 0.03, "all methods but CCSD(T) on a cluster and RPBE": {"on_each_member's_sign": {"agree": 3, "disagree": 0}, "on_each_pair's_order": {"agree": 0, "disagree": 0, "too_close_to_tell": 3}}, "all methods": {"on_each_member's_sign": {"agree": 3, "disagree": 0}, "on_each_pair's_order": {"agree": 0, "disagree": 1, "too_close_to_tell": 2}}, "HSE06-D3(BJ) against r²SCAN+rVV10": {"on_each_member's_sign": {"agree": 3, "disagree": 0}, "on_each_pair's_order": {"agree": 1, "disagree": 0, "too_close_to_tell": 2}, "mean_difference": 0.0833, "mean_absolute_difference_as_percent_of_the_mean_size": 6.2, "mean_absolute_difference_in_changes_between_members_as_percent_of_their_mean_size": 40.0}, "rev-vdW-DF2 against r²SCAN+rVV10": {"on_each_member's_sign": {"agree": 3, "disagree": 0}, "on_each_pair's_order": {"agree": 2, "disagree": 0, "too_close_to_tell": 1}, "mean_difference": 0.08, "mean_absolute_difference_as_percent_of_the_mean_size": 6.0, "mean_absolute_difference_in_changes_between_members_as_percent_of_their_mean_size": 0.0}, "ωB97M-V against r²SCAN+rVV10": {"on_each_member's_sign": {"agree": 3, "disagree": 0}, "on_each_pair's_order": {"agree": 0, "disagree": 0, "too_close_to_tell": 3}, "mean_difference": 0.173, "mean_absolute_difference_as_percent_of_the_mean_size": 12.9, "mean_absolute_difference_in_changes_between_members_as_percent_of_their_mean_size": 120.0}, "CCSD(T) on a cluster against r²SCAN+rVV10": {"on_each_member's_sign": {"agree": 3, "disagree": 0}, "on_each_pair's_order": {"agree": 1, "disagree": 0, "too_close_to_tell": 2}, "mean_difference": 0.217, "mean_absolute_difference_as_percent_of_the_mean_size": 16.2, "mean_absolute_difference_in_changes_between_members_as_percent_of_their_mean_size": 120.0}, "RPBE against r²SCAN+rVV10": {"on_each_member's_sign": {"agree": 3, "disagree": 0}, "on_each_pair's_order": {"agree": 0, "disagree": 1, "too_close_to_tell": 2}, "mean_difference": 0.613, "mean_absolute_difference_as_percent_of_the_mean_size": 45.8, "mean_absolute_difference_in_changes_between_members_as_percent_of_their_mean_size": 160.0}}}, {"quantity": "the reaction energy, in eV", "methods_and_checks": ["Plane-wave PAW DFT on slabs in the DFT code, with no zero-point terms. A learned potential proposed the structures, r²SCAN+rVV10 converged them, and any other method is a single point on those. Where 17 saddles from the same search were set against experiments, mostly for small molecules on silicon and metals, r²SCAN+rVV10's energy from the gas was off by 0.38 eV on average (70% of their mean size), and too low in 16. Against seven measured activation energies of eliminations from silanes, halodisilanes and germanes in the gas, r²SCAN+rVV10 with zero-point terms was off by 0.18 eV on average (8%), and missed our mark on the changes between like reactions (0.28 eV off, or about 100% of their mean size). On those molecules ωB97M-V (7%) and CCSD(T) (5%) met our marks. The highest step of one atom's removal didn't predict the measured activation energies of eight whole etches of Si and SiO₂, and missed our mark. Three of those, all by halogens or their atoms, had a stage for which no path to a stable product was found, and the other five were off by 0.8 eV on average (about 80%). RPBE has no dispersion term, so can put a state that dispersion binds, as it does a large adsorbed molecule, far too high. The methods' agreement is therefore also counted without it. A value “on a cluster” is a hybrid's on the slab, corrected to the named method on a cluster that is cut from it, and so isn't independent of that hybrid's."], "members": [{"member": "0, (*O)₃SiF, bond to *O (a back bond)", "note": "Its own record lists a doubt. It's to the lowest product found, which is at another bond or site than the path. The path's own is +0.08 eV in r²SCAN+rVV10.", "r²SCAN+rVV10": -0.47, "CCSD(T) on a cluster": -0.36, "HSE06-D3(BJ)": -0.32, "rev-vdW-DF2": -0.36, "RPBE": -0.06, "ωB97M-V": -0.42}, {"member": "1, (*O)₂SiF₂, bond to *O (a back bond)", "note": "Its own record lists a doubt. It's to the lowest product found, which is at another bond or site than the path. The path's own is -0.43 eV in r²SCAN+rVV10.", "r²SCAN+rVV10": -0.5, "CCSD(T) on a cluster": -0.43, "HSE06-D3(BJ)": -0.39, "rev-vdW-DF2": -0.44, "RPBE": -0.29, "ωB97M-V": -0.43}, {"member": "2, (*O)SiF₃, bond to *O (a back bond)", "note": "It's to the lowest product found. The path's own is -0.11 eV in r²SCAN+rVV10.", "r²SCAN+rVV10": -0.2, "CCSD(T) on a cluster": -0.12, "HSE06-D3(BJ)": -0.11, "rev-vdW-DF2": -0.23, "RPBE": -0.52, "ωB97M-V": -0.13}], "agreement": {"margin": 0.03, "all methods but CCSD(T) on a cluster and RPBE": {"on_each_member's_sign": {"agree": 3, "disagree": 0}, "on_each_pair's_order": {"agree": 2, "disagree": 0, "too_close_to_tell": 1}}, "all methods": {"on_each_member's_sign": {"agree": 3, "disagree": 0}, "on_each_pair's_order": {"agree": 0, "disagree": 2, "too_close_to_tell": 1}}, "HSE06-D3(BJ) against r²SCAN+rVV10": {"on_each_member's_sign": {"agree": 3, "disagree": 0}, "on_each_pair's_order": {"agree": 2, "disagree": 0, "too_close_to_tell": 1}, "mean_difference": 0.117, "mean_absolute_difference_as_percent_of_the_mean_size": 29.9, "mean_absolute_difference_in_changes_between_members_as_percent_of_their_mean_size": 20.0}, "rev-vdW-DF2 against r²SCAN+rVV10": {"on_each_member's_sign": {"agree": 3, "disagree": 0}, "on_each_pair's_order": {"agree": 2, "disagree": 0, "too_close_to_tell": 1}, "mean_difference": 0.0467, "mean_absolute_difference_as_percent_of_the_mean_size": 17.1, "mean_absolute_difference_in_changes_between_members_as_percent_of_their_mean_size": 46.7}, "ωB97M-V against r²SCAN+rVV10": {"on_each_member's_sign": {"agree": 3, "disagree": 0}, "on_each_pair's_order": {"agree": 2, "disagree": 0, "too_close_to_tell": 1}, "mean_difference": 0.0633, "mean_absolute_difference_as_percent_of_the_mean_size": 16.2, "mean_absolute_difference_in_changes_between_members_as_percent_of_their_mean_size": 6.7}, "CCSD(T) on a cluster against r²SCAN+rVV10": {"on_each_member's_sign": {"agree": 3, "disagree": 0}, "on_each_pair's_order": {"agree": 2, "disagree": 0, "too_close_to_tell": 1}, "mean_difference": 0.0867, "mean_absolute_difference_as_percent_of_the_mean_size": 22.2, "mean_absolute_difference_in_changes_between_members_as_percent_of_their_mean_size": 13.3}, "RPBE against r²SCAN+rVV10": {"on_each_member's_sign": {"agree": 3, "disagree": 0}, "on_each_pair's_order": {"agree": 0, "disagree": 2, "too_close_to_tell": 1}, "mean_difference": 0.1, "mean_absolute_difference_as_percent_of_the_mean_size": 80.3, "mean_absolute_difference_in_changes_between_members_as_percent_of_their_mean_size": 243.3}}}]}